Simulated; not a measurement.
{"formula": "LiMgBi", "space_group": "F-43m", "property": "lattice thermal conductivity", "of": {"temperature_K": 300}, "method": {"name": "the phonons' Boltzmann equation with three-phonon, four-phonon and isotope scattering, and wave-like tunnelling between branches, on forces from r²SCAN+rVV10", "program": "The DFT code, phono3py 4.13 and FourPhonon 1.3, with our own scripts for the force constants", "known_error": "In our test of r²SCAN near 300 K on 44 crystals that are bonded in three dimensions, it lay typically 13% above single crystals' measured values and 50% above polycrystals', and one in ten was off by a factor of 2."}, "notes": ["The crystal is taken as perfectly ordered, and any mixing of its elements on one kind of site, as in a solid solution, would usually lower the conductivity, and greatly if their masses differ widely.", "The conductivity is a mean over directions, for the perfect lattice as it is at 0 K, whether or not that survives to this temperature.", "The force constants were fitted to the forces in 78 randomly displaced supercells, with Born charges found by perturbation theory with r²SCAN.", "The strongest bonds set the cubic forces' share, which says little of a loosely held atom.", "The carriers' medians are weighted by the heat that each mode carries, and that of the free path needn't be the product of the other two. These medians follow whichever modes still carry the heat, so more scattering can raise them.", "Branches are counted from the lowest at each wavevector.", "The phonons' mesh has 4,913 wavevectors, and a listed mode's share of the heat is that of all its equivalent wavevectors together. The modes nearest Γ also stand for the longer waves that the mesh misses, so their shares, and those of the lowest frequencies, depend on the mesh.", "Tunnelling between branches is in the conductivity, and is left out of the shares of the heat and of the medians.", "The grains' walls are taken to scatter every phonon.", "Wavevectors q are in the reciprocal axes of the conventional cell.", "The vibrations are calculated without spin–orbit coupling, which can shift them with such heavy atoms.", "The remaining notes are on the crystal's structure and ground state.", "The ground state's two gaps alone don't show whether spin–orbit coupling has inverted the bands.", "Without spin–orbit coupling, the gap in r²SCAN+rVV10 of a compound of Pb, Bi or Po can be far wider than the real one, as it is in PbTe and Bi₂Te₃.", "With spin–orbit coupling a gap in r²SCAN+rVV10 is usually too narrow, unless the bands are inverted, so it needn't be nearer the real one than the gap without."], "structure": {"cell": {"a": 6.751}, "sites": [["Li", "4a", 0, 0, 0], ["Mg", "4b", 0.5, 0.5, 0.5], ["Bi", "4c", 0.25, 0.25, 0.25]], "relaxed_in": "r²SCAN+rVV10", "starting_structure": "a calculated one from the Materials Project"}, "values": {"conductivity_W_per_m_K": 7.4, "isotopically_pure_conductivity_W_per_m_K": 7.5, "conductivity_in_100_nm_grains_W_per_m_K": 3.5, "frequency_below_which_heat_is_carried_in_100_nm_grains_cm-1": {"50%": 49, "90%": 79}, "percent_of_heat_by_the_lowest_three_branches_in_100_nm_grains": 95, "lattice_thermal_diffusivity_mm2_per_s": 4.9, "isochoric_heat_capacity_MJ_per_m3_K": 1.5, "heat_carriers": {"median_free_path_nm": 120, "median_speed_km_per_s": 2.0, "median_lifetime_ps": 49, "percent_of_heat_capacity_that_carries_half_the_heat": 0.8}, "frequency_below_which_heat_is_carried_cm-1": {"50%": 32, "90%": 65}, "percent_of_heat_by_frequency_cm-1": {"0 to 20": 27, "20 to 30": 21, "30 to 40": 11, "40 to 50": 17, "50 to 60": 11, "60 to 70": 5, "70 to 80": 4, "over 80": 5}, "percent_of_heat_by_branch": {"1": 27, "2": 36, "3": 35, "4": 0, "5": 0, "6": 1, "7 to 9": 1}, "modes_that_carry_the_most_heat": [{"branch": 3, "at": "q = (1/17, 1/17, 1/17)", "equivalent_wavevectors": 8, "frequency_cm-1": 19, "speed_km_per_s": 3.7, "lifetime_ps": 320, "percent_of_heat": 9.4}, {"branch": 3, "at": "q = (2/17, 0, 0)", "equivalent_wavevectors": 6, "frequency_cm-1": 20, "speed_km_per_s": 3.3, "lifetime_ps": 270, "percent_of_heat": 4.6}, {"branch": 2, "at": "q = (3/17, 1/17, 1/17)", "equivalent_wavevectors": 24, "frequency_cm-1": 21, "speed_km_per_s": 2.0, "lifetime_ps": 240, "percent_of_heat": 4.3}, {"branch": 1, "at": "q = (3/17, 1/17, 1/17)", "equivalent_wavevectors": 24, "frequency_cm-1": 21, "speed_km_per_s": 2.1, "lifetime_ps": 190, "percent_of_heat": 3.8}, {"branch": 1, "at": "q = (1/17, 1/17, 1/17)", "equivalent_wavevectors": 8, "frequency_cm-1": 11, "speed_km_per_s": 2.0, "lifetime_ps": 310, "percent_of_heat": 2.8}, {"branch": 2, "at": "q = (1/17, 1/17, 1/17)", "equivalent_wavevectors": 8, "frequency_cm-1": 11, "speed_km_per_s": 2.0, "lifetime_ps": 310, "percent_of_heat": 2.8}, {"branch": 3, "at": "q = (2/17, 2/17, 0)", "equivalent_wavevectors": 12, "frequency_cm-1": 29, "speed_km_per_s": 3.3, "lifetime_ps": 89, "percent_of_heat": 2.5}, {"branch": 2, "at": "q = (2/17, 2/17, 0)", "equivalent_wavevectors": 12, "frequency_cm-1": 19, "speed_km_per_s": 2.2, "lifetime_ps": 200, "percent_of_heat": 2.5}], "heat_capacity_weighted_anharmonic_linewidth_percent_of_frequency": 2.1, "cubic_forces_at_classical_thermal_displacements_percent_of_harmonic": 24, "four_phonon_percent_of_heat_carrying_phonons_scattering": 10, "tunnelling_percent_of_conductivity": 1}, "measured": ["The measured thermal conductivity of the lattice is 5.2 W/(m K), at 300 K, by a four-probe thermal transport measurement, on a single crystal (OuYang et al., Chinese Physics B, 2021).", "Defects scatter too, so a real sample's value tends to lie below a perfect crystal's."], "ground_state": {"method": "r²SCAN+rVV10", "program": "dft", "energy_above_hull_meV_per_atom": 0, "magnetic_order": "none"}, "notes_on_the_results": {"notes": ["The conductivity would be 12% higher without four-phonon scattering, and 1% higher in the relaxation-time approximation.", "Our own correction for the longest sound waves, which phono3py's mesh samples poorly, gives 12% of the conductivity.", "By the fitted force constants, the lowest optical mode at Γ is 204 cm⁻¹, with 76% of its kinetic energy on Mg, 13% on Bi and 11% on Li; and the lowest mode of the waves that double the cell, at L, is 42 cm⁻¹, moving the atoms mostly across the wavevector, with 91% of its kinetic energy on Bi.", "A separate calculation of its harmonic spectrum, by frozen waves, found no imaginary mode at its own wavevectors."]}, "run_times": {"this_property": ["Drawing of randomly displaced supercells: 1 s on 4 vCPUs (Intel Xeon).", "r²SCAN+rVV10 single point, 42 runs: from 6 s (18 atoms, 24 k-points) to 17 s (30 atoms, 16 k-points) on 16 vCPUs (AMD EPYC), summing to 7.0 min.", "r²SCAN+rVV10 single point, 40 runs: from 11 s (24 atoms, 2×2×2 k-mesh) to 21 s (24 atoms, 12 k-points) on 4 vCPUs (AMD EPYC), summing to 10 min.", "r²SCAN DFPT permittivity and Born charges with their ground state (3 atoms, 7×7×7 k-mesh, 11×11×11 k-mesh for the density and further k-points of its own for the field's response): 21 s on 4 vCPUs (AMD EPYC).", "phono3py and FourPhonon, phonon Boltzmann transport with three-phonon scattering and randomly sampled four-phonon processes, after a fit of force constants to given forces (3 atoms, 4,913 three-phonon q-points): 72 s on 16 vCPUs (AMD EPYC).", "Together these used 2.9 vCPU-hours."]}}